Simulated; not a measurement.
{"formula": "BaZn3V2O8(OH)2", "space_group": "R-3m", "property": "point defect", "of": {"defect": "Yb on Ba's site"}, "method": {"name": "r²SCAN supercell at one k-point, searched from several starting structures in PBEsol, corrected for its size, and set against HSE06's band edges", "program": "VASP 6.6.1, with our DFT code for the band edges and the permittivity, and pydefect 0.10.1 for the correction", "known_error": "Levels of a 4f shell weren't checked against measurement, but in r²SCAN Eu's lay 1.1 and 2.9 eV nearer the valence band, in two crystals, than an empirical model of spectra puts them; formation energies were 0.5 eV off for Schottky and Frenkel pairs, nearly all in halides, and a like calculation of neutral oxygen vacancies was 0.8 eV off."}, "notes": ["An electron that might trap itself beside it wasn't sought. Only the nearest neighbours are listed, so longer bonds may be left out.", "The remaining notes are on the crystal's structure and ground state.", "In our tests on thirteen oxides of pentavalent V, the gap in r²SCAN was from 13% narrower than the measured one to 30% wider, and more often wider."], "caution": "Some of these results are doubtful; see the notes after them.", "structure": {"cell": {"a": 5.941, "c": 20.941}, "sites": [["Ba", "3a", 0, 0, 0], ["Zn", "9d", 0.5, 0, 0.5], ["V", "6c", 0, 0, 0.4121], ["O", "6c", 0, 0, 0.2102], ["O", "6c", 0, 0, 0.3326], ["O", "18h", 0.1607, 0.8393, 0.562], ["H", "6c", 0, 0, 0.2577]], "relaxed_in": "r²SCAN", "starting_structure": "a measured one from the Crystallography Open Database"}, "values": {"stable_charges": null, "transition_levels": null, "formation_energy_with_fermi_level_at_valence_band_top_eV": null, "formation_energy_with_fermi_level_in_mid_gap_eV": null}, "ground_state": {"method": "r²SCAN", "program": "our DFT code", "energy_above_hull_meV_per_atom": 0, "magnetic_order": "none"}, "notes_on_the_results": {"notes": ["By its imaginary polar vibration the perfect crystal would distort at 0 K, and these numbers are for the undistorted form.", "Charges from +2 to −2 were calculated, in a supercell of 72 atoms whose images lie 9.8 Å apart. There, at one mean-value k-point, away from Γ, VASP relaxed 14 defect structures with PBEsol, and then, with r²SCAN, the best at each charge that the defect held. A relaxation stops, often at its first step in the second functional, once it is predicted to gain under 4 meV more in the first or 8 meV in the second, and that gain is counted. One that runs out of steps may have up to 50 meV left. The size correction (after Kumagai and Oba) uses a static permittivity taken as 12 to 54 by axis. In our DFT code's perturbation theory with r²SCAN a polar vibration is imaginary, at 21i cm⁻¹, so the crystal has no static permittivity of its own, and that vibration is taken as real and very soft.", "The band edges are HSE06's, by our DFT code, 4.7 eV apart. Aligned by the mean electrostatic potential, HSE06's valence-band top lies 0.90 eV below r²SCAN's, and its conduction-band bottom 0.53 eV above r²SCAN's, whose gap is 3.22 eV with the supercell's settings. Unless it is said below, a deep level stays put while those edges move, so its depth changes by that edge's shift.", "The defect's levels aren't settled, since at a charge of +2, −1 and −2 a run didn't finish or didn't settle.", "The study goes on without counting those runs of the defect, so none of the numbers below is settled. That leaves no calculated state at a charge of +2, −1 and −2, though one there may be stable. It may lie far lower, so any formation energy below may be far too high, and any charge beyond those that were calculated is a guess. As the Fermi level rises through the gap, the defect's charge goes from +1 to 0. (+1/0) lies 2.31 eV above the valence-band top and 2.35 eV below the conduction-band bottom.", "At a charge of 0, it has 6 O at 2.49 to 2.62 Å, where Ba had 12 O at 2.82 to 3.43 Å (of which 6 O are now 3.70 to 3.75 Å away). At a charge of +1, with one unpaired electron and 75% of the atoms' spin on one Yb, it has 6 O at 2.39 to 2.51 Å, where Ba had 12 O at 2.82 to 3.43 Å (of which 6 O are now 3.72 to 3.78 Å away).", "Formation energy, not settled: 1.58 eV with the Fermi level in mid-gap (−0.73 eV at the valence-band top and 1.58 eV at the conduction-band bottom), under the conditions of growth that favour the defect most, with chemical potentials, counted from the elements at 0 K, of −6.42 eV for Yb and −6.13 eV for Ba, in equilibrium with H₂ gas at 1000 K and 1 bar, solid Zn₂VO₄(OH) from the Materials Project, solid ZnO from the Materials Project and solid YbVO₄ from the Materials Project. Where the energy is below zero, the defect would form until it had moved the Fermi level.", "At a charge of +1 the defect can capture an electron from the conduction-band bottom, which frees 2.35 eV. Its luminescence isn't settled, since its levels aren't, so these numbers are only for information. The atoms then move, by 1.4 amu^½ Å in mass-weighted distance, and give 0.61 eV to phonons, so the emission peaks at 1.73 eV. Of that relaxation, 0.41 eV is the correction for the cell's size, mostly for the ions' polarisation beyond it. The motion and its forces are only those within the cell. By the forces that set off that motion, the phonons' mean energy is 71 meV, and so the Huang–Rhys factor is 8.7. That makes the band 0.49 eV wide at half its height in the cold, and 0.52 eV at 300 K. The two states' parabolas cross 1.2 eV up, which is the classical barrier to capture without light. Any error in HSE06's gap passes into these energies.", "At a charge of +2, 0, −1 and −2 at least one starting structure didn't settle, or rearranged the whole cell, and is left out. Where Yb has a partly filled d or f shell, its levels are less sure, since r²SCAN misplaces such a shell. Spin–orbit coupling is left out, though it is strong in the f shell of Yb."]}, "run_times": {"this_property": ["Our DFT code, r²SCAN single point (18 atoms, 50 k-points): 10 s on 4 vCPUs (AMD EPYC).", "Our DFT code, HSE06 single point with band energies (18 atoms, 25 k-points, bands at 3 k-points): 56 s on 16 vCPUs (AMD EPYC).", "Our DFT code, r²SCAN single point with band energies (18 atoms, 108 k-points, bands at 4 k-points): 11 s on 4 vCPUs (AMD EPYC).", "Our DFT code, r²SCAN DFPT Γ-point phonons, permittivity and Born charges with their ground state (18 atoms, 50 k-points, further k-points of its own for the field's response): 32 s on 16 vCPUs (AMD EPYC).", "pydefect, finite-size charge corrections, 7 runs: 2 to 3 s each on 4 vCPUs (AMD EPYC), summing to 20 s.", "Its runs, timed or not, include those on the perfect crystal, and any on an element, but not those behind its hull of competing phases."]}}